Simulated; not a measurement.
{"formula": "CaTcO4", "space_group": "I4_1/a", "property": "magnetic ordering temperature, exchange couplings and magnons", "method": {"name": "r²SCAN fit to collinear orders' energies, with a classical Monte Carlo", "program": "The DFT code and UppASD 6.0.2", "known_error": "On insulators in our tests, it came within a quarter of the measured ordering temperature for 8 of 17, and was mostly too high."}, "notes": ["The couplings are from the energies of collinear orders, with the relaxed crystal held. 12 runs were made, in cells of up to 24 atoms. The k-meshes have 60 to 128 points.", "The magnons are from linear spin-wave theory without anisotropy.", "The Curie–Weiss temperature is much rougher than an ordering temperature, and can have the wrong sign where couplings compete.", "A coupling's neighbours are the number of such pairs that an atom of its first site has, on average.", "With the same couplings, quantum spins S would have mean-field and Curie–Weiss temperatures (S + 1)/S times as large as these classical ones.", "The remaining notes are on the crystal's structure and ground state.", "r²SCAN can choose the wrong magnetic order, or give one to a crystal that really has none."], "caution": "The crystal's structure or ground state is in some doubt; see the notes after the results.", "values": {"neel_temperature_K": 31, "mean_field_temperature_K": 49, "curie_weiss_temperature_K": -46, "model_keeps_the_order": true, "magnon_bandwidth_meV": 29, "fastest_magnon_speed_km_per_s": 11, "slowest_magnon_speed_km_per_s": 6.6, "mean_spins_with_what_they_induce_μB": {"Tc": 1.0}, "chief_couplings": [{"pair": "Tc–Tc", "distance_Å": 3.87, "neighbours": 4, "spins": "opposed", "J_meV": -2.98}, {"pair": "Tc–Tc", "distance_Å": 5.21, "neighbours": 4, "spins": "parallel", "J_meV": 0.27}, {"pair": "Tc–Tc", "distance_Å": 6.49, "neighbours": 4, "spins": "opposed", "J_meV": -0.08}, {"pair": "Tc–Tc", "distance_Å": 6.81, "neighbours": 8, "spins": "parallel", "J_meV": 0.03}, {"pair": "Tc–Tc", "distance_Å": 7.36, "neighbours": 4, "spins": "parallel", "J_meV": -0.21}]}, "structure": {"origin_choice": 2, "cell": {"a": 5.207, "c": 11.466}, "sites": [["Ca", "4a", 0, 0.25, 0.125], ["Tc", "4b", 0, 0.25, 0.625], ["O", "16f", 0.1525, -0.0007, 0.2959]], "relaxed_in": "r²SCAN", "starting_structure": "a calculated one from the Open Quantum Materials Database"}, "ground_state": {"method": "r²SCAN", "program": "dft", "energy_above_hull_meV_per_atom": 0, "magnetic_order": "antiferromagnetic"}, "notes_on_the_results": {"notes": ["They are fitted to E = −Σ J e·e over pairs of unit vectors, so a positive J favours parallel spins. There are 5 couplings, out to 7.4 Å, which take in those of longer bonds. The fit has no separate term for one bond within that reach, at 6.49 Å, so its coupling is either missing or taken in by others. The fit misses the energies by 0.04 meV per spin, where those energies span 12 meV per spin.", "All of one atom's couplings add up to: Tc +12.7 meV. In such a sum each counts as positive where it favours this order. In the model, parallel spins lie 12 meV per spin above this order, with the structure held.", "In the model this order is stable against every small turn, so no spiral, canting or other order lies lower.", "The remaining notes are on the crystal's structure and ground state.", "Without a U, the gap in r²SCAN of a compound with moments on an open d shell can be several times too narrow."]}, "run_times": {"this_property": ["r²SCAN single point, 2 runs (12 atoms, 128 k-points, spin-polarised): 17 to 24 s each on 4 vCPUs (Intel Xeon).", "r²SCAN single point, 10 runs (24 atoms, spin-polarised): from 8 s (60 k-points) to 59 s (80 k-points) on 16 vCPUs (Intel Xeon), summing to 3.9 min.", "UppASD, classical Heisenberg Monte Carlo temperature scan with the model's ground state and spin waves (2 spins and 24 couplings per cell, supercells of some thousands of spins): 18 s on 16 vCPUs (AMD EPYC).", "Together these used 70 vCPU-minutes."]}}